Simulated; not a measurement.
{"material": "Cu₂Sb on Ge(001)", "family": "metallic compounds on silicon and germanium", "design": {"semiconductor": "Ge", "face": "(001)", "contact": "Cu2Sb"}, "name": "Cu₂Sb on Ge(001)", "semiconductor": "Ge", "semiconductor_face": "(001)", "contact": "Cu2Sb", "contact_structure": "relaxed from COD 9008317", "contact_space_group": "P4/nmm", "spin": "none, so any magnetic order is left out", "terminating_element": null, "segregated_element": null, "method": "Periodic cells of alternating semiconductor and contact, each with two interfaces and its own orientation of the contact, which takes the strain. The learned potential PET-MAD chose each cell's endings and arrangement. Our DFT code then relaxed all but the semiconductor's middle in r²SCAN (PAW, 480 eV). A barrier joins r²SCAN's Fermi level to the bulk's HSE06 band edges through the electrostatic potential in that middle, with spin–orbit coupling in the valence edge. It and the interface energy are means of the cell's two interfaces. The interface energy is against the bulk semiconductor and the strained contact, whose strain energy is the learned potential's, at the chemical potentials given, which are in the middle of any range that is left free, and against the pure element for any added atoms. That with no reservoir has each cell at the potentials that favour it least, of those that the two crystals allow. A relaxation has settled once its forces are under 0.12 eV/Å and the next step promises under 0.03 eV, or once they are under 0.35 eV/Å and two steps have gained under 0.03 eV.", "check_against_measurements": {"summary": "This method failed its comparison with measurements on such contacts. Against published barriers of 12 compound contacts on Si and Ge, half of them sputtered nitrides and most with one reading, it was 0.30 eV off (root mean square). The difference between two contacts was 0.36 eV off, which is worse than the 0.26 eV of predicting none, and had the right sign in only 7 of 18 pairs that differ by 0.2 eV or more. Three of the nitrides, including the worst miss, had an amorphous layer at the interface, which the calculation lacks, but it fails without them too. SiGe and interface energies are unchecked. So these values are this method's, and aren't known to be a real contact's.", "properties": {}}, "known_limit": "In the comparison with measurements, six of the seven contacts on Ge whose electron barriers were calculated under 0.35 eV measure 0.49 to 0.60 eV. So a low calculated electron barrier on Ge, or a high one for holes, is probably not a real contact's.", "notes": ["every interface is clean and at 0 K; the search lets the outer 3 to 4 Å of each crystal mix, which for a reactive metal can take up most or all of the contact, as that may be only 11 Å thick", "the search is short and can miss the lowest arrangement, and the barriers have no image lowering or band bending", "the k-mesh is shifted to leave out the zone's centre, so states at a band's very edge aren't sampled; a negative barrier means that the Fermi level lies in the band, and its size is rough", "VASP supplied the band edges' small steps from the k-mesh to the true extrema, and the spin–orbit shift"], "caution": "Some of these results are doubtful; see the notes after them.", "electron_barrier_eV": 0.56, "hole_barrier_eV": 0.09, "hse06_band_gap_eV": 0.65, "interface_energy_J_per_m2": 0.56, "interface_energy_with_no_reservoir_J_per_m2": 0.56, "values_are": "means over the cells", "cells_without_a_result": 0, "barrier_standard_error_eV": 0.16, "barrier_standard_error_is": "from these cells' scatter", "chemical_potentials_against_the_elements_eV": {"Ge": 0.0, "Cu": 0.03, "Sb": 0.03}, "cells": [{"contact_face": "(001)", "contact_strains_percent": [0.2, 0.2], "area_angstrom2": 64.4, "formula": "Cu34Ge72Sb24", "electron_barrier_eV": 0.25, "hole_barrier_eV": 0.4, "interface_energy_J_per_m2": 0.33, "k_mesh": [4, 4, 1], "largest_force_eV_per_angstrom": 0.035, "relaxation_settled": true, "thickest_mixed_layer_angstrom": 0.0, "contact_atoms": 58, "contact_atoms_over_3.6_angstrom_from_the_semiconductors": 50, "structure_from_the_learned_potential": {"lattice_angstrom": [[8.027, 0.0, 0.0], [0.0, 8.027, 0.0], [-4.032, -2.022, 42.297]], "species": ["Cu", "Cu", "Cu", "Cu", "Sb", "Sb", "Sb", "Sb", "Cu", "Sb", "Sb", "Sb", "Sb", "Ge", "Ge", "Ge", "Ge", "Ge", "Ge", "Ge", "Ge", "Ge", "Ge", "Ge", "Ge", "Ge", "Ge", "Ge", "Ge", "Ge", "Ge", "Ge", "Ge", "Ge", "Ge", "Ge", "Ge", "Ge", "Ge", "Ge", "Ge", "Ge", "Ge", "Ge", "Ge", "Ge", "Ge", "Ge", "Ge", "Ge", "Ge", "Ge", "Ge", "Ge", "Ge", "Ge", "Ge", "Ge", "Ge", "Ge", "Ge", "Ge", "Ge", "Ge", "Ge", "Ge", "Ge", "Ge", "Ge", "Ge", "Ge", "Ge", "Ge", "Ge", "Ge", "Ge", "Ge", "Ge", "Ge", "Ge", "Ge", "Ge", "Ge", "Ge", "Ge", "Sb", "Sb", "Sb", "Sb", "Cu", "Sb", "Sb", "Sb", "Sb", "Cu", "Cu", "Cu", "Cu", "Cu", "Cu", "Cu", "Cu", "Cu", "Cu", "Cu", "Cu", "Cu", "Cu", "Cu", "Cu", "Sb", "Sb", "Sb", "Sb", "Sb", "Sb", "Sb", "Sb", "Cu", "Cu", "Cu", "Cu", "Cu", "Cu", "Cu", "Cu", "Cu", "Cu", "Cu", "Cu"], "cartesian_positions_angstrom": [[3.987, 4.025, -15.74], [8.079, 4.024, -15.739], [8.041, 8.037, -15.716], [4.02, 8.037, -15.718], [2.02, 6.013, -15.679], [2.018, 2.033, -15.672], [6.03, 1.893, -15.622], [6.03, 6.16, -15.623], [6.032, 4.03, -14.175], [0.548, 8.033, -13.102], [3.484, 8.031, -13.102], [3.71, 4.018, -13.065], [0.326, 4.02, -13.064], [3.957, 1.997, -11.405], [0.073, 6.041, -11.404], [3.956, 6.039, -11.404], [0.074, 1.999, -11.405], [6.027, 6.059, -10.056], [6.028, 1.979, -10.056], [2.013, 6.024, -9.9], [2.014, 2.015, -9.899], [6.025, 4.019, -8.624], [6.024, 8.032, -8.565], [2.011, 8.032, -8.494], [2.01, 4.02, -8.491], [8.002, 4.017, -7.121], [4.043, 4.017, -7.122], [4.029, 0.004, -7.102], [8.017, 8.03, -7.102], [4.022, 6.019, -5.684], [4.023, 2.014, -5.684], [-0.006, 6.019, -5.684], [-0.006, 2.014, -5.684], [6.02, 2.007, -4.257], [6.02, 6.02, -4.257], [2.007, 2.007, -4.257], [2.007, 6.02, -4.257], [6.02, 4.013, -2.838], [6.02, 8.027, -2.838], [2.007, 4.013, -2.838], [2.007, 8.027, -2.838], [0.0, 0.0, -1.419], [0.0, 4.013, -1.419], [4.013, 0.0, -1.419], [4.013, 4.013, -1.419], [0.0, 2.007, 0.0], [0.0, 6.02, 0.0], [4.013, 2.007, 0.0], [4.013, 6.02, 0.0], [2.007, 6.02, 1.419], [2.007, 2.007, 1.419], [6.02, 6.02, 1.419], [6.02, 2.007, 1.419], [2.007, 8.027, 2.838], [2.007, 4.013, 2.838], [6.02, 8.027, 2.838], [6.02, 4.013, 2.838], [4.013, 4.013, 4.257], [4.013, 0.0, 4.257], [8.027, 4.013, 4.257], [8.027, 0.0, 4.257], [4.01, 6.02, 5.673], [4.01, 2.006, 5.673], [8.023, 6.022, 5.691], [8.023, 2.004, 5.691], [2.017, 1.997, 7.107], [6.001, 6.02, 7.107], [2.017, 6.02, 7.107], [6.001, 1.998, 7.107], [5.996, 4.008, 8.523], [2.016, 4.008, 8.523], [5.981, 8.022, 8.543], [2.03, 8.022, 8.544], [8.018, 4.005, 9.909], [8.017, 8.02, 9.907], [4.004, 4.004, 9.991], [4.005, 8.018, 10.051], [8.015, 6.015, 11.311], [8.014, 1.997, 11.313], [4.0, 5.978, 11.478], [4.0, 2.03, 11.48], [6.075, 5.997, 12.819], [1.925, 5.995, 12.821], [6.073, 2.013, 12.821], [1.925, 2.012, 12.823], [6.323, 8.018, 14.48], [1.67, 8.017, 14.482], [1.446, 4.005, 14.521], [6.542, 4.006, 14.521], [3.999, 8.021, 15.589], [4.0, 2.128, 17.036], [4.0, 5.888, 17.043], [8.011, 6.029, 17.093], [8.013, 1.983, 17.09], [1.991, 4.007, 17.137], [6.01, 4.008, 17.136], [1.958, 8.023, 17.156], [6.043, 8.024, 17.157], [5.984, 6.01, 18.843], [5.983, 2.006, 18.84], [2.013, 6.009, 18.837], [2.015, 2.006, 18.838], [8.011, 8.019, 18.862], [8.01, 4.002, 18.836], [4.001, 8.019, 18.768], [4.002, 4.002, 18.92], [8.014, 6.006, 20.416], [8.012, 2.002, 20.421], [3.998, 6.043, 20.432], [4.0, 1.966, 20.438], [5.992, 8.025, 20.657], [6.019, 4.004, 20.677], [2.006, 8.022, 20.648], [1.979, 4.007, 20.666], [8.004, 6.02, 23.038], [8.032, 1.998, 23.057], [4.017, 6.017, 23.049], [3.991, 2.001, 23.068], [6.014, 8.015, 23.297], [6.012, 4.013, 23.304], [1.999, 8.055, 23.282], [2.002, 3.976, 23.286], [6.012, 6.016, 24.881], [6.013, 1.998, 24.852], [1.994, 6.018, 24.795], [1.997, 2.001, 24.95], [8.039, 8.016, 24.875], [8.041, 4.013, 24.871], [3.984, 8.015, 24.878], [3.983, 4.013, 24.879]]}, "structure_relaxed_in_r2scan": {"lattice_angstrom": [[8.027, 0.0, 0.0], [0.0, 8.027, 0.0], [-4.036, -2.02, 42.226]], "species": ["Cu", "Cu", "Cu", "Cu", "Sb", "Sb", "Sb", "Sb", "Cu", "Sb", "Sb", "Sb", "Sb", "Ge", "Ge", "Ge", "Ge", "Ge", "Ge", "Ge", "Ge", "Ge", "Ge", "Ge", "Ge", "Ge", "Ge", "Ge", "Ge", "Ge", "Ge", "Ge", "Ge", "Ge", "Ge", "Ge", "Ge", "Ge", "Ge", "Ge", "Ge", "Ge", "Ge", "Ge", "Ge", "Ge", "Ge", "Ge", "Ge", "Ge", "Ge", "Ge", "Ge", "Ge", "Ge", "Ge", "Ge", "Ge", "Ge", "Ge", "Ge", "Ge", "Ge", "Ge", "Ge", "Ge", "Ge", "Ge", "Ge", "Ge", "Ge", "Ge", "Ge", "Ge", "Ge", "Ge", "Ge", "Ge", "Ge", "Ge", "Ge", "Ge", "Ge", "Ge", "Ge", "Sb", "Sb", "Sb", "Sb", "Cu", "Sb", "Sb", "Sb", "Sb", "Cu", "Cu", "Cu", "Cu", "Cu", "Cu", "Cu", "Cu", "Cu", "Cu", "Cu", "Cu", "Cu", "Cu", "Cu", "Cu", "Sb", "Sb", "Sb", "Sb", "Sb", "Sb", "Sb", "Sb", "Cu", "Cu", "Cu", "Cu", "Cu", "Cu", "Cu", "Cu", "Cu", "Cu", "Cu", "Cu"], "cartesian_positions_angstrom": [[3.982, 4.027, -15.753], [8.085, 4.011, -15.758], [8.051, 8.034, -15.725], [4.015, 8.027, -15.712], [2.02, 6.011, -15.641], [2.023, 2.023, -15.626], [6.028, 1.847, -15.558], [6.036, 6.19, -15.562], [6.036, 4.02, -14.241], [0.532, 8.028, -13.105], [3.496, 8.025, -13.103], [3.71, 4.016, -13.095], [0.337, 4.017, -13.095], [3.955, 2.002, -11.416], [0.063, 6.027, -11.415], [3.956, 6.026, -11.411], [0.062, 2.004, -11.419], [6.024, 6.05, -10.046], [6.024, 1.978, -10.049], [2.008, 6.013, -9.916], [2.008, 2.017, -9.918], [6.022, 4.014, -8.618], [6.022, 8.028, -8.569], [2.009, 8.028, -8.514], [2.009, 4.014, -8.496], [8.002, 4.013, -7.123], [4.042, 4.014, -7.123], [4.027, 0.001, -7.113], [8.018, 8.028, -7.113], [4.024, 6.019, -5.688], [4.024, 2.009, -5.688], [-0.01, 6.019, -5.688], [-0.01, 2.008, -5.688], [6.02, 2.007, -4.257], [6.02, 6.02, -4.257], [2.007, 2.007, -4.257], [2.007, 6.02, -4.257], [6.02, 4.013, -2.838], [6.02, 8.027, -2.838], [2.007, 4.013, -2.838], [2.007, 8.027, -2.838], [0.0, 0.0, -1.419], [0.0, 4.013, -1.419], [4.013, 0.0, -1.419], [4.013, 4.013, -1.419], [0.0, 2.007, 0.0], [0.0, 6.02, 0.0], [4.013, 2.007, 0.0], [4.013, 6.02, 0.0], [2.007, 6.02, 1.419], [2.007, 2.007, 1.419], [6.02, 6.02, 1.419], [6.02, 2.007, 1.419], [2.007, 8.027, 2.838], [2.007, 4.013, 2.838], [6.02, 8.027, 2.838], [6.02, 4.013, 2.838], [4.013, 4.013, 4.257], [4.013, 0.0, 4.257], [8.027, 4.013, 4.257], [8.027, 0.0, 4.257], [4.011, 6.019, 5.68], [4.011, 2.007, 5.679], [8.024, 6.023, 5.697], [8.023, 2.003, 5.696], [2.018, 2.003, 7.117], [6.003, 6.02, 7.118], [2.018, 6.02, 7.118], [6.002, 2.002, 7.118], [6.0, 4.01, 8.543], [2.016, 4.011, 8.543], [5.984, 8.024, 8.554], [2.033, 8.025, 8.553], [8.021, 4.009, 9.941], [8.022, 8.024, 9.923], [4.008, 4.008, 10.002], [4.008, 8.023, 10.054], [8.022, 6.025, 11.345], [8.023, 1.994, 11.348], [4.007, 5.986, 11.48], [4.007, 2.032, 11.483], [6.076, 6.01, 12.844], [1.94, 6.009, 12.848], [6.078, 2.007, 12.849], [1.94, 2.005, 12.852], [6.32, 8.019, 14.532], [1.669, 8.018, 14.532], [1.472, 4.008, 14.541], [6.535, 4.01, 14.539], [3.996, 8.021, 15.679], [4.003, 2.164, 17.007], [3.996, 5.851, 17.009], [8.012, 6.026, 17.087], [8.009, 1.988, 17.073], [1.979, 4.005, 17.168], [6.018, 4.013, 17.155], [1.948, 8.028, 17.201], [6.05, 8.012, 17.196], [5.968, 6.005, 18.845], [5.972, 2.004, 18.831], [2.028, 6.012, 18.832], [2.027, 2.01, 18.841], [8.011, 8.025, 18.844], [8.007, 3.999, 18.808], [4.0, 8.023, 18.709], [4.004, 4.005, 18.925], [8.013, 6.003, 20.376], [8.001, 2.009, 20.388], [3.994, 6.071, 20.406], [4.009, 1.947, 20.411], [6.005, 8.023, 20.641], [6.028, 4.0, 20.673], [1.997, 8.026, 20.632], [1.968, 4.008, 20.659], [7.996, 6.02, 23.005], [8.02, 1.996, 23.037], [4.028, 6.011, 23.019], [4.0, 1.993, 23.046], [6.022, 8.009, 23.291], [6.011, 4.015, 23.304], [1.988, 8.073, 23.268], [2.003, 3.948, 23.272], [6.016, 6.019, 24.868], [6.013, 1.992, 24.832], [1.993, 6.015, 24.751], [1.997, 1.996, 24.969], [8.051, 8.016, 24.845], [8.057, 4.014, 24.832], [3.969, 8.009, 24.836], [3.968, 4.007, 24.844]]}}, {"contact_face": "(001)", "contact_strains_percent": [0.2, 0.2], "area_angstrom2": 80.5, "formula": "Cu56Ge80Sb30", "electron_barrier_eV": 0.78, "hole_barrier_eV": -0.12, "interface_energy_J_per_m2": 0.66, "k_mesh": [4, 4, 1], "largest_force_eV_per_angstrom": 0.039, "relaxation_settled": true, "thickest_mixed_layer_angstrom": 0.0, "contact_atoms": 86, "contact_atoms_over_3.6_angstrom_from_the_semiconductors": 72, "structure_from_the_learned_potential": {"lattice_angstrom": [[4.013, 8.027, 0.0], [-8.027, 4.013, 0.0], [-1.226, -2.414, 41.41]], "species": ["Cu", "Cu", "Cu", "Cu", "Cu", "Cu", "Cu", "Cu", "Cu", "Cu", "Cu", "Sb", "Sb", "Cu", "Cu", "Sb", "Sb", "Sb", "Ge", "Ge", "Ge", "Ge", "Ge", "Ge", "Ge", "Ge", "Ge", "Ge", "Ge", "Ge", "Ge", "Ge", "Ge", "Ge", "Ge", "Ge", "Ge", "Ge", "Ge", "Ge", "Ge", "Ge", "Ge", "Ge", "Ge", "Ge", "Ge", "Ge", "Ge", "Ge", "Ge", "Ge", "Ge", "Ge", "Ge", "Ge", "Ge", "Ge", "Ge", "Ge", "Ge", "Ge", "Ge", "Ge", "Ge", "Ge", "Ge", "Ge", "Ge", "Ge", "Ge", "Ge", "Ge", "Ge", "Ge", "Ge", "Ge", "Ge", "Ge", "Ge", "Ge", "Ge", "Ge", "Ge", "Ge", "Ge", "Ge", "Ge", "Ge", "Ge", "Ge", "Ge", "Ge", "Ge", "Ge", "Ge", "Ge", "Ge", "Sb", "Sb", "Sb", "Cu", "Cu", "Sb", "Sb", "Cu", "Cu", "Cu", "Cu", "Cu", "Cu", "Cu", "Cu", "Cu", "Cu", "Cu", "Cu", "Cu", "Cu", "Cu", "Cu", "Sb", "Sb", "Sb", "Sb", "Sb", "Sb", "Sb", "Sb", "Sb", "Sb", "Cu", "Cu", "Cu", "Cu", "Cu", "Cu", "Cu", "Cu", "Cu", "Cu", "Cu", "Cu", "Cu", "Cu", "Cu", "Cu", "Cu", "Cu", "Cu", "Cu", "Sb", "Sb", "Sb", "Sb", "Sb", "Sb", "Sb", "Sb", "Sb", "Sb", "Cu", "Cu", "Cu", "Cu", "Cu"], "cartesian_positions_angstrom": [[-0.288, 6.901, -15.448], [0.166, 9.548, -15.436], [-0.615, 4.088, -15.423], [-3.468, 4.481, -15.402], [-3.029, 7.258, -15.396], [-5.903, 7.656, -15.374], [-2.669, 10.01, -15.369], [-6.198, 4.81, -15.357], [-1.014, 1.112, -15.336], [2.695, 6.502, -15.31], [-5.039, 3.055, -13.754], [-2.265, 2.833, -13.792], [0.902, 5.382, -13.752], [0.572, 2.411, -13.709], [-4.262, 8.764, -13.663], [-4.597, 6.081, -13.645], [-1.42, 8.384, -13.604], [-3.723, 11.652, -13.482], [-4.022, 9.724, -11.474], [-4.08, 2.796, -11.416], [0.087, 2.608, -11.362], [0.095, 5.146, -11.185], [-4.07, 5.318, -11.116], [-2.012, 2.144, -10.065], [-2.045, 10.104, -10.034], [-1.955, 5.981, -10.033], [2.069, 5.971, -9.964], [-6.06, 6.032, -9.85], [1.98, 8.084, -8.661], [-1.956, 8.053, -8.642], [-6.122, 4.002, -8.481], [-1.997, 4.043, -8.482], [-5.913, 8.043, -8.444], [0.016, 8.034, -7.17], [3.92, 8.037, -7.102], [-3.906, 8.02, -7.088], [-4.049, 4.011, -7.105], [0.039, 4.022, -7.084], [-0.002, 10.024, -5.695], [-4.005, 6.011, -5.673], [-4.014, 10.038, -5.679], [-0.006, 2.012, -5.673], [0.007, 6.042, -5.691], [2.007, 6.02, -4.257], [-2.007, 2.007, -4.257], [-2.007, 6.02, -4.257], [-2.007, 10.033, -4.257], [-6.02, 6.02, -4.257], [2.007, 8.027, -2.838], [-2.007, 4.013, -2.838], [-2.007, 8.027, -2.838], [-6.02, 4.013, -2.838], [-6.02, 8.027, -2.838], [-4.013, 8.027, -1.419], [0.0, 0.0, -1.419], [0.0, 4.013, -1.419], [0.0, 8.027, -1.419], [-4.013, 4.013, -1.419], [-4.013, 10.033, 0.0], [0.0, 2.007, 0.0], [0.0, 6.02, 0.0], [0.0, 10.033, 0.0], [-4.013, 6.02, 0.0], [-2.007, 6.02, 1.419], [-2.007, 10.033, 1.419], [-6.02, 6.02, 1.419], [2.007, 6.02, 1.419], [-2.007, 2.007, 1.419], [-2.007, 8.027, 2.838], [-6.02, 4.013, 2.838], [-6.02, 8.027, 2.838], [2.007, 8.027, 2.838], [-2.007, 4.013, 2.838], [0.0, 4.013, 4.257], [0.0, 8.027, 4.257], [-4.013, 4.013, 4.257], [-4.013, 8.027, 4.257], [0.0, 0.0, 4.257], [-0.104, 6.021, 5.681], [0.032, 10.034, 5.664], [-4.008, 6.022, 5.73], [-4.061, 10.031, 5.675], [0.101, 2.003, 5.673], [-1.91, 2.016, 7.025], [1.894, 5.993, 7.056], [-2.012, 10.054, 7.053], [-2.05, 6.066, 7.234], [-5.976, 6.034, 7.222], [1.95, 8.024, 8.424], [-1.96, 3.956, 8.542], [-5.983, 3.961, 8.609], [1.956, 4.071, 8.613], [-2.026, 8.152, 8.635], [-4.086, 11.326, 9.694], [-3.934, 3.128, 9.76], [0.068, 8.616, 9.936], [-4.093, 8.803, 9.993], [-0.023, 3.7, 10.052], [0.268, 5.622, 12.056], [-5.458, 6.372, 12.179], [3.409, 8.077, 12.221], [-0.264, 2.737, 12.24], [0.549, 8.428, 12.285], [-3.141, 3.365, 12.324], [-2.295, 8.836, 12.362], [-5.061, 9.072, 12.338], [-1.346, 4.484, 13.883], [-1.042, 7.119, 13.911], [1.321, 3.982, 13.95], [1.802, 6.808, 13.932], [-1.911, 1.628, 13.945], [-7.067, 5.24, 13.97], [-3.488, 10.491, 13.976], [-0.646, 10.096, 13.994], [-4.326, 4.884, 14.021], [-3.874, 7.53, 14.014], [-5.513, 6.44, 15.582], [0.187, 5.615, 15.565], [-2.256, 8.82, 15.494], [3.356, 8.053, 15.584], [-3.045, 3.277, 15.561], [-2.61, 5.994, 15.76], [-5.084, 9.224, 15.774], [0.546, 8.4, 15.712], [-5.898, 3.624, 15.778], [-0.308, 2.813, 15.755], [-5.475, 6.429, 18.199], [0.152, 5.625, 18.205], [-2.256, 8.833, 18.164], [3.345, 8.032, 18.209], [-3.066, 3.206, 18.201], [-2.654, 6.028, 18.375], [-5.071, 9.245, 18.397], [0.55, 8.429, 18.373], [-5.873, 3.614, 18.388], [-0.264, 2.815, 18.394], [-3.86, 7.631, 19.98], [1.739, 6.835, 20.009], [-0.66, 10.022, 19.989], [-7.085, 5.223, 19.99], [-1.467, 4.419, 19.995], [-4.267, 4.824, 19.986], [1.344, 4.018, 19.997], [-1.055, 7.236, 19.992], [-3.462, 10.436, 19.984], [-1.875, 1.6, 20.004], [-5.476, 6.427, 21.594], [0.142, 5.622, 21.611], [-2.26, 8.836, 21.596], [3.357, 8.026, 21.612], [-3.076, 3.207, 21.598], [-2.667, 6.026, 21.781], [-5.061, 9.234, 21.778], [0.54, 8.431, 21.824], [-5.879, 3.617, 21.771], [-0.262, 2.808, 21.786], [-5.52, 6.428, 24.229], [0.205, 5.6, 24.224], [-2.273, 8.824, 24.214], [3.36, 8.002, 24.267], [-3.084, 3.228, 24.206], [-2.699, 6.046, 24.405], [-5.024, 9.232, 24.422], [0.559, 8.426, 24.495], [-5.87, 3.645, 24.4], [-0.228, 2.884, 24.425]]}, "structure_relaxed_in_r2scan": {"lattice_angstrom": [[4.013, 8.027, 0.0], [-8.027, 4.013, 0.0], [-1.211, -2.393, 41.393]], "species": ["Cu", "Cu", "Cu", "Cu", "Cu", "Cu", "Cu", "Cu", "Cu", "Cu", "Cu", "Sb", "Sb", "Cu", "Cu", "Sb", "Sb", "Sb", "Ge", "Ge", "Ge", "Ge", "Ge", "Ge", "Ge", "Ge", "Ge", "Ge", "Ge", "Ge", "Ge", "Ge", "Ge", "Ge", "Ge", "Ge", "Ge", "Ge", "Ge", "Ge", "Ge", "Ge", "Ge", "Ge", "Ge", "Ge", "Ge", "Ge", "Ge", "Ge", "Ge", "Ge", "Ge", "Ge", "Ge", "Ge", "Ge", "Ge", "Ge", "Ge", "Ge", "Ge", "Ge", "Ge", "Ge", "Ge", "Ge", "Ge", "Ge", "Ge", "Ge", "Ge", "Ge", "Ge", "Ge", "Ge", "Ge", "Ge", "Ge", "Ge", "Ge", "Ge", "Ge", "Ge", "Ge", "Ge", "Ge", "Ge", "Ge", "Ge", "Ge", "Ge", "Ge", "Ge", "Ge", "Ge", "Ge", "Ge", "Sb", "Sb", "Sb", "Cu", "Cu", "Sb", "Sb", "Cu", "Cu", "Cu", "Cu", "Cu", "Cu", "Cu", "Cu", "Cu", "Cu", "Cu", "Cu", "Cu", "Cu", "Cu", "Cu", "Sb", "Sb", "Sb", "Sb", "Sb", "Sb", "Sb", "Sb", "Sb", "Sb", "Cu", "Cu", "Cu", "Cu", "Cu", "Cu", "Cu", "Cu", "Cu", "Cu", "Cu", "Cu", "Cu", "Cu", "Cu", "Cu", "Cu", "Cu", "Cu", "Cu", "Sb", "Sb", "Sb", "Sb", "Sb", "Sb", "Sb", "Sb", "Sb", "Sb", "Cu", "Cu", "Cu", "Cu", "Cu"], "cartesian_positions_angstrom": [[-0.314, 6.871, -15.45], [0.137, 9.523, -15.458], [-0.629, 4.047, -15.396], [-3.476, 4.471, -15.382], [-3.047, 7.26, -15.396], [-5.927, 7.635, -15.37], [-2.685, 9.995, -15.368], [-6.218, 4.812, -15.353], [-1.024, 1.079, -15.34], [2.678, 6.446, -15.317], [-5.054, 3.048, -13.746], [-2.324, 2.754, -13.776], [0.85, 5.357, -13.735], [0.577, 2.402, -13.675], [-4.271, 8.755, -13.662], [-4.603, 6.079, -13.629], [-1.412, 8.382, -13.61], [-3.73, 11.642, -13.476], [-4.014, 9.717, -11.458], [-4.064, 2.826, -11.349], [0.084, 2.609, -11.326], [0.104, 5.137, -11.138], [-4.083, 5.335, -11.081], [-2.001, 2.133, -10.035], [-2.038, 10.106, -10.02], [-1.956, 5.98, -10.02], [2.079, 5.976, -9.938], [-6.071, 6.041, -9.824], [1.984, 8.079, -8.635], [-1.953, 8.052, -8.63], [-6.112, 4.005, -8.467], [-1.995, 4.025, -8.47], [-5.91, 8.043, -8.426], [0.018, 8.035, -7.152], [3.93, 8.034, -7.093], [-3.908, 8.025, -7.079], [-4.044, 4.017, -7.1], [0.039, 4.029, -7.082], [-0.001, 10.028, -5.692], [-4.003, 6.016, -5.671], [-4.012, 10.04, -5.674], [-0.006, 2.015, -5.673], [0.006, 6.043, -5.687], [2.007, 6.02, -4.257], [-2.007, 2.007, -4.257], [-2.007, 6.02, -4.257], [-2.007, 10.033, -4.257], [-6.02, 6.02, -4.257], [2.007, 8.027, -2.838], [-2.007, 4.013, -2.838], [-2.007, 8.027, -2.838], [-6.02, 4.013, -2.838], [-6.02, 8.027, -2.838], [-4.013, 8.027, -1.419], [0.0, 0.0, -1.419], [0.0, 4.013, -1.419], [0.0, 8.027, -1.419], [-4.013, 4.013, -1.419], [-4.013, 10.033, 0.0], [0.0, 2.007, 0.0], [0.0, 6.02, 0.0], [0.0, 10.033, 0.0], [-4.013, 6.02, 0.0], [-2.007, 6.02, 1.419], [-2.007, 10.033, 1.419], [-6.02, 6.02, 1.419], [2.007, 6.02, 1.419], [-2.007, 2.007, 1.419], [-2.007, 8.027, 2.838], [-6.02, 4.013, 2.838], [-6.02, 8.027, 2.838], [2.007, 8.027, 2.838], [-2.007, 4.013, 2.838], [0.0, 4.013, 4.257], [0.0, 8.027, 4.257], [-4.013, 4.013, 4.257], [-4.013, 8.027, 4.257], [0.0, 0.0, 4.257], [-0.086, 6.02, 5.675], [0.037, 10.039, 5.665], [-3.999, 6.021, 5.714], [-4.048, 10.034, 5.677], [0.103, 2.005, 5.666], [-1.9, 2.022, 7.01], [1.912, 6.005, 7.047], [-1.999, 10.04, 7.047], [-2.038, 6.067, 7.209], [-5.961, 6.04, 7.206], [1.952, 8.043, 8.401], [-1.941, 3.969, 8.522], [-5.973, 3.966, 8.597], [1.975, 4.08, 8.599], [-2.003, 8.147, 8.611], [-4.088, 11.361, 9.665], [-3.914, 3.126, 9.722], [0.084, 8.622, 9.905], [-4.064, 8.848, 9.924], [-0.001, 3.698, 10.037], [0.271, 5.622, 12.056], [-5.45, 6.375, 12.194], [3.404, 8.079, 12.211], [-0.27, 2.728, 12.24], [0.567, 8.412, 12.257], [-3.171, 3.355, 12.32], [-2.343, 8.768, 12.349], [-5.069, 9.068, 12.325], [-1.344, 4.442, 13.898], [-1.04, 7.104, 13.925], [1.312, 3.982, 13.951], [1.797, 6.812, 13.941], [-1.932, 1.619, 13.949], [-7.079, 5.251, 13.975], [-3.484, 10.487, 13.961], [-0.656, 10.074, 13.974], [-4.352, 4.863, 14.033], [-3.894, 7.52, 14.034], [-5.526, 6.442, 15.582], [0.185, 5.614, 15.559], [-2.266, 8.828, 15.471], [3.355, 8.054, 15.558], [-3.053, 3.266, 15.549], [-2.625, 5.998, 15.762], [-5.092, 9.206, 15.782], [0.529, 8.41, 15.738], [-5.906, 3.61, 15.776], [-0.296, 2.796, 15.784], [-5.484, 6.421, 18.203], [0.153, 5.612, 18.195], [-2.263, 8.835, 18.159], [3.333, 8.033, 18.197], [-3.071, 3.206, 18.185], [-2.664, 6.017, 18.375], [-5.076, 9.249, 18.399], [0.54, 8.412, 18.391], [-5.876, 3.606, 18.378], [-0.277, 2.805, 18.414], [-3.853, 7.632, 19.97], [1.73, 6.826, 20.007], [-0.66, 10.027, 19.987], [-7.091, 5.212, 19.98], [-1.478, 4.414, 19.994], [-4.267, 4.808, 19.977], [1.339, 4.021, 19.995], [-1.071, 7.229, 19.988], [-3.458, 10.436, 19.976], [-1.89, 1.593, 20.006], [-5.476, 6.422, 21.553], [0.127, 5.62, 21.606], [-2.259, 8.843, 21.579], [3.352, 8.011, 21.589], [-3.082, 3.202, 21.598], [-2.679, 6.017, 21.781], [-5.053, 9.231, 21.78], [0.526, 8.424, 21.817], [-5.886, 3.628, 21.783], [-0.272, 2.811, 21.781], [-5.507, 6.415, 24.184], [0.194, 5.604, 24.214], [-2.274, 8.822, 24.195], [3.342, 8.017, 24.238], [-3.082, 3.208, 24.203], [-2.703, 6.051, 24.396], [-5.027, 9.23, 24.419], [0.566, 8.441, 24.508], [-5.869, 3.651, 24.415], [-0.231, 2.876, 24.423]]}}, {"contact_face": "(100)", "contact_strains_percent": [0.2, -0.4], "area_angstrom2": 96.6, "formula": "Cu52Ge114Sb28", "electron_barrier_eV": 0.65, "hole_barrier_eV": 0.01, "interface_energy_J_per_m2": 0.69, "k_mesh": [4, 2, 1], "largest_force_eV_per_angstrom": 0.05, "relaxation_settled": true, "thickest_mixed_layer_angstrom": 0.0, "contact_atoms": 80, "contact_atoms_over_3.6_angstrom_from_the_semiconductors": 62, "structure_from_the_learned_potential": {"lattice_angstrom": [[8.027, 0.0, 0.0], [0.0, 12.04, 0.0], [-0.019, -5.518, 41.437]], "species": ["Sb", "Sb", "Cu", "Cu", "Sb", "Cu", "Sb", "Cu", "Cu", "Cu", "Cu", "Cu", "Sb", "Cu", "Cu", "Cu", "Cu", "Cu", "Cu", "Sb", "Sb", "Sb", "Cu", "Cu", "Ge", "Ge", "Ge", "Ge", "Ge", "Ge", "Ge", "Ge", "Ge", "Ge", "Ge", "Ge", "Ge", "Ge", "Ge", "Ge", "Ge", "Ge", "Ge", "Ge", "Ge", "Ge", "Ge", "Ge", "Ge", "Ge", "Ge", "Ge", "Ge", "Ge", "Ge", "Ge", "Ge", "Ge", "Ge", "Ge", "Ge", "Ge", "Ge", "Ge", "Ge", "Ge", "Ge", "Ge", "Ge", "Ge", "Ge", "Ge", "Ge", "Ge", "Ge", "Ge", "Ge", "Ge", "Ge", "Ge", "Ge", "Ge", "Ge", "Ge", "Ge", "Ge", "Ge", "Ge", "Ge", "Ge", "Ge", "Ge", "Ge", "Ge", "Ge", "Ge", "Ge", "Ge", "Ge", "Ge", "Ge", "Ge", "Ge", "Ge", "Ge", "Ge", "Ge", "Ge", "Ge", "Ge", "Ge", "Ge", "Ge", "Ge", "Ge", "Ge", "Ge", "Ge", "Ge", "Ge", "Ge", "Ge", "Ge", "Ge", "Ge", "Ge", "Ge", "Ge", "Ge", "Ge", "Ge", "Ge", "Ge", "Ge", "Ge", "Ge", "Ge", "Ge", "Sb", "Sb", "Sb", "Sb", "Cu", "Cu", "Cu", "Cu", "Cu", "Sb", "Cu", "Cu", "Sb", "Cu", "Cu", "Cu", "Cu", "Sb", "Cu", "Sb", "Sb", "Sb", "Sb", "Sb", "Cu", "Cu", "Cu", "Cu", "Cu", "Cu", "Cu", "Cu", "Sb", "Sb", "Sb", "Sb", "Cu", "Cu", "Cu", "Cu", "Cu", "Cu", "Cu", "Cu", "Sb", "Sb", "Sb", "Sb", "Cu", "Cu", "Cu", "Cu", "Cu", "Cu", "Cu", "Cu"], "cartesian_positions_angstrom": [[4.036, 5.78, -16.941], [8.012, 5.79, -16.906], [4.025, 8.397, -16.802], [8.034, 8.412, -16.827], [8.033, 11.708, -16.824], [6.027, 3.958, -17.018], [4.012, 11.718, -16.782], [0.064, 2.27, -16.92], [3.977, 2.28, -16.94], [2.013, 3.954, -17.009], [2.017, 9.929, -16.465], [6.022, 9.93, -16.484], [6.03, 2.114, -15.168], [4.026, 3.929, -15.067], [8.037, 3.924, -15.051], [2.017, 5.493, -15.065], [0.026, 10.061, -14.825], [4.003, 10.049, -14.805], [6.029, 5.42, -14.932], [2.023, 2.3, -14.942], [6.031, 8.034, -14.508], [2.018, 8.039, -14.475], [6.025, 11.592, -14.376], [2.02, 11.687, -14.36], [8.017, 11.909, -12.978], [4.043, 11.912, -12.969], [7.331, 4.092, -12.807], [4.73, 4.093, -12.817], [8.024, 8.152, -12.67], [4.04, 8.152, -12.668], [7.955, 1.972, -11.569], [4.101, 1.978, -11.567], [7.993, 6.026, -11.389], [4.069, 6.023, -11.391], [8.029, 10.149, -11.267], [4.033, 10.148, -11.263], [2.014, 2.03, -10.17], [6.029, 1.926, -10.01], [2.017, 6.006, -10.009], [6.03, 6.082, -9.899], [2.015, 10.048, -9.878], [6.031, 10.042, -9.849], [2.013, 3.976, -8.616], [6.027, 3.979, -8.592], [2.014, 0.082, -8.578], [2.014, 8.001, -8.521], [6.027, 0.016, -8.479], [6.026, 8.041, -8.445], [8.034, 4.002, -7.156], [4.016, 4.001, -7.157], [0.028, 0.033, -7.106], [3.998, 0.032, -7.106], [4.002, 8.02, -7.07], [0.023, 8.02, -7.07], [4.01, 2.026, -5.681], [4.01, 5.994, -5.686], [4.0, 10.051, -5.683], [0.005, 2.026, -5.681], [0.005, 5.994, -5.686], [0.015, 10.051, -5.683], [6.02, 10.033, -4.257], [6.02, 2.007, -4.257], [6.02, 6.02, -4.257], [2.007, 10.033, -4.257], [2.007, 2.007, -4.257], [2.007, 6.02, -4.257], [6.02, 12.04, -2.838], [6.02, 4.013, -2.838], [6.02, 8.027, -2.838], [2.007, 12.04, -2.838], [2.007, 4.013, -2.838], [2.007, 8.027, -2.838], [0.0, 8.027, -1.419], [0.0, 0.0, -1.419], [0.0, 4.013, -1.419], [4.013, 8.027, -1.419], [4.013, 0.0, -1.419], [4.013, 4.013, -1.419], [0.0, 10.033, 0.0], [0.0, 2.007, 0.0], [0.0, 6.02, 0.0], [4.013, 10.033, 0.0], [4.013, 2.007, 0.0], [4.013, 6.02, 0.0], [2.007, 6.02, 1.419], [2.007, 10.033, 1.419], [2.007, 2.007, 1.419], [6.02, 6.02, 1.419], [6.02, 10.033, 1.419], [6.02, 2.007, 1.419], [2.007, 8.027, 2.838], [2.007, 12.04, 2.838], [2.007, 4.013, 2.838], [6.02, 8.027, 2.838], [6.02, 12.04, 2.838], [6.02, 4.013, 2.838], [4.013, 4.013, 4.257], [4.013, 8.027, 4.257], [4.013, 0.0, 4.257], [8.027, 4.013, 4.257], [8.027, 8.027, 4.257], [8.027, 0.0, 4.257], [4.009, 6.011, 5.698], [4.009, 10.024, 5.664], [4.009, 2.022, 5.676], [8.023, 6.014, 5.704], [8.022, 10.022, 5.676], [8.022, 2.022, 5.682], [2.01, 10.012, 7.086], [6.006, 10.012, 7.086], [2.006, 2.037, 7.1], [6.01, 2.037, 7.1], [6.009, 5.997, 7.142], [2.007, 5.998, 7.142], [2.009, 0.002, 8.456], [6.002, 0.002, 8.455], [5.99, 8.017, 8.548], [2.018, 8.017, 8.549], [6.008, 4.005, 8.609], [2.002, 4.005, 8.609], [8.018, 12.039, 9.831], [4.004, 0.019, 9.872], [8.015, 8.014, 9.943], [4.003, 8.008, 10.033], [8.017, 3.985, 10.06], [4.004, 4.012, 10.08], [8.017, 10.071, 11.274], [4.002, 10.104, 11.346], [8.017, 6.06, 11.441], [8.015, 1.885, 11.386], [4.002, 1.931, 11.42], [4.005, 6.032, 11.56], [6.043, 10.371, 12.716], [1.96, 10.366, 12.717], [6.013, 1.566, 12.815], [1.989, 1.566, 12.814], [6.071, 6.102, 12.971], [1.936, 6.101, 12.97], [6.238, 3.775, 14.324], [1.771, 3.774, 14.324], [6.007, 8.419, 14.535], [1.988, 8.417, 14.537], [1.896, 11.952, 14.485], [6.101, 11.952, 14.487], [8.011, 10.33, 14.667], [4.003, 4.351, 15.283], [3.998, 8.922, 16.136], [3.997, 12.126, 16.103], [-0.01, 3.22, 16.207], [8.011, 8.61, 16.364], [8.01, 0.405, 16.359], [1.921, 10.465, 16.541], [6.074, 10.464, 16.541], [2.098, 4.4, 16.855], [5.903, 4.398, 16.855], [-0.013, 6.048, 16.748], [4.001, 2.54, 16.975], [3.998, 6.337, 16.907], [6.047, 8.726, 18.516], [6.019, 2.599, 18.747], [1.966, 8.728, 18.515], [1.979, 2.6, 18.746], [6.03, 6.093, 18.681], [6.002, 12.078, 18.478], [1.963, 6.093, 18.683], [2.008, 12.076, 18.48], [-0.017, 4.338, 18.675], [-0.01, 10.539, 18.368], [3.996, 4.408, 18.75], [4.005, 10.479, 18.268], [8.012, 6.269, 20.596], [8.013, 0.186, 20.545], [3.997, 6.28, 20.666], [3.996, 0.166, 20.45], [-0.011, 8.922, 20.481], [-0.01, 2.798, 20.673], [4.005, 8.922, 20.421], [4.003, 2.781, 20.688], [5.997, 4.466, 20.689], [6.01, 10.49, 20.537], [2.003, 4.462, 20.692], [1.987, 10.486, 20.546], [6.01, 8.648, 22.5], [6.011, 2.71, 22.72], [1.993, 8.65, 22.504], [1.996, 2.709, 22.73], [5.997, 6.002, 22.757], [5.998, 12.13, 22.501], [2.003, 6.005, 22.755], [1.999, 12.127, 22.514], [-0.012, 4.467, 22.561], [-0.019, 10.47, 22.565], [4.001, 4.455, 22.609], [4.002, 10.463, 22.506]]}, "structure_relaxed_in_r2scan": {"lattice_angstrom": [[8.027, 0.0, 0.0], [0.0, 12.04, 0.0], [-0.025, -5.503, 41.422]], "species": ["Sb", "Sb", "Cu", "Cu", "Sb", "Cu", "Sb", "Cu", "Cu", "Cu", "Cu", "Cu", "Sb", "Cu", "Cu", "Cu", "Cu", "Cu", "Cu", "Sb", "Sb", "Sb", "Cu", "Cu", "Ge", "Ge", "Ge", "Ge", "Ge", "Ge", "Ge", "Ge", "Ge", "Ge", "Ge", "Ge", "Ge", "Ge", "Ge", "Ge", "Ge", "Ge", "Ge", "Ge", "Ge", "Ge", "Ge", "Ge", "Ge", "Ge", "Ge", "Ge", "Ge", "Ge", "Ge", "Ge", "Ge", "Ge", "Ge", "Ge", "Ge", "Ge", "Ge", "Ge", "Ge", "Ge", "Ge", "Ge", "Ge", "Ge", "Ge", "Ge", "Ge", "Ge", "Ge", "Ge", "Ge", "Ge", "Ge", "Ge", "Ge", "Ge", "Ge", "Ge", "Ge", "Ge", "Ge", "Ge", "Ge", "Ge", "Ge", "Ge", "Ge", "Ge", "Ge", "Ge", "Ge", "Ge", "Ge", "Ge", "Ge", "Ge", "Ge", "Ge", "Ge", "Ge", "Ge", "Ge", "Ge", "Ge", "Ge", "Ge", "Ge", "Ge", "Ge", "Ge", "Ge", "Ge", "Ge", "Ge", "Ge", "Ge", "Ge", "Ge", "Ge", "Ge", "Ge", "Ge", "Ge", "Ge", "Ge", "Ge", "Ge", "Ge", "Ge", "Ge", "Ge", "Ge", "Sb", "Sb", "Sb", "Sb", "Cu", "Cu", "Cu", "Cu", "Cu", "Sb", "Cu", "Cu", "Sb", "Cu", "Cu", "Cu", "Cu", "Sb", "Cu", "Sb", "Sb", "Sb", "Sb", "Sb", "Cu", "Cu", "Cu", "Cu", "Cu", "Cu", "Cu", "Cu", "Sb", "Sb", "Sb", "Sb", "Cu", "Cu", "Cu", "Cu", "Cu", "Cu", "Cu", "Cu", "Sb", "Sb", "Sb", "Sb", "Cu", "Cu", "Cu", "Cu", "Cu", "Cu", "Cu", "Cu"], "cartesian_positions_angstrom": [[4.028, 5.807, -16.937], [8.023, 5.811, -16.91], [4.025, 8.434, -16.837], [8.031, 8.445, -16.844], [8.041, 11.683, -16.846], [6.024, 3.98, -17.03], [4.013, 11.693, -16.794], [0.074, 2.258, -16.916], [3.959, 2.272, -16.935], [2.014, 3.945, -17.004], [2.018, 9.934, -16.404], [6.022, 9.947, -16.424], [6.023, 2.13, -15.189], [4.034, 3.932, -15.091], [8.02, 3.917, -15.08], [2.01, 5.443, -15.054], [0.022, 10.075, -14.792], [4.002, 10.049, -14.765], [6.033, 5.387, -14.897], [2.02, 2.356, -14.889], [6.026, 7.997, -14.525], [2.009, 7.991, -14.488], [6.019, 11.631, -14.356], [2.019, 11.726, -14.353], [8.01, 11.915, -12.953], [4.04, 11.919, -12.941], [7.322, 4.082, -12.817], [4.723, 4.078, -12.822], [8.013, 8.153, -12.685], [4.035, 8.15, -12.684], [7.954, 1.976, -11.535], [4.093, 1.98, -11.529], [7.992, 6.015, -11.405], [4.055, 6.011, -11.407], [8.023, 10.148, -11.26], [4.025, 10.146, -11.256], [2.009, 2.031, -10.139], [6.025, 1.927, -9.989], [2.01, 6.008, -10.011], [6.023, 6.072, -9.918], [2.009, 10.045, -9.872], [6.025, 10.036, -9.847], [2.009, 3.983, -8.603], [6.023, 3.983, -8.591], [2.009, 0.076, -8.569], [2.009, 7.998, -8.527], [6.023, 0.012, -8.472], [6.022, 8.03, -8.456], [8.029, 4.0, -7.15], [4.016, 4.0, -7.151], [0.024, 0.028, -7.099], [3.994, 0.028, -7.1], [3.998, 8.016, -7.079], [0.02, 8.015, -7.079], [4.011, 2.023, -5.679], [4.011, 5.996, -5.688], [4.001, 10.045, -5.686], [0.003, 2.023, -5.679], [0.004, 5.996, -5.687], [0.013, 10.045, -5.686], [6.02, 10.033, -4.257], [6.02, 2.007, -4.257], [6.02, 6.02, -4.257], [2.007, 10.033, -4.257], [2.007, 2.007, -4.257], [2.007, 6.02, -4.257], [6.02, 12.04, -2.838], [6.02, 4.013, -2.838], [6.02, 8.027, -2.838], [2.007, 12.04, -2.838], [2.007, 4.013, -2.838], [2.007, 8.027, -2.838], [0.0, 8.027, -1.419], [0.0, 0.0, -1.419], [0.0, 4.013, -1.419], [4.013, 8.027, -1.419], [4.013, 0.0, -1.419], [4.013, 4.013, -1.419], [0.0, 10.033, 0.0], [0.0, 2.007, 0.0], [0.0, 6.02, 0.0], [4.013, 10.033, 0.0], [4.013, 2.007, 0.0], [4.013, 6.02, 0.0], [2.007, 6.02, 1.419], [2.007, 10.033, 1.419], [2.007, 2.007, 1.419], [6.02, 6.02, 1.419], [6.02, 10.033, 1.419], [6.02, 2.007, 1.419], [2.007, 8.027, 2.838], [2.007, 12.04, 2.838], [2.007, 4.013, 2.838], [6.02, 8.027, 2.838], [6.02, 12.04, 2.838], [6.02, 4.013, 2.838], [4.013, 4.013, 4.257], [4.013, 8.027, 4.257], [4.013, 0.0, 4.257], [8.027, 4.013, 4.257], [8.027, 8.027, 4.257], [8.027, 0.0, 4.257], [4.01, 6.012, 5.694], [4.01, 10.026, 5.667], [4.01, 2.022, 5.679], [8.023, 6.016, 5.704], [8.023, 10.023, 5.682], [8.023, 2.022, 5.686], [2.014, 10.016, 7.094], [6.005, 10.016, 7.094], [2.008, 2.042, 7.108], [6.01, 2.041, 7.108], [6.008, 6.003, 7.142], [2.01, 6.004, 7.142], [2.01, 0.007, 8.462], [6.003, 0.006, 8.462], [5.988, 8.023, 8.552], [2.026, 8.022, 8.552], [6.009, 4.014, 8.614], [2.004, 4.014, 8.614], [8.02, 12.048, 9.832], [4.006, 0.033, 9.877], [8.02, 8.018, 9.932], [4.006, 8.024, 10.045], [8.019, 3.985, 10.066], [4.006, 4.013, 10.088], [8.02, 10.07, 11.26], [4.005, 10.123, 11.355], [8.018, 6.071, 11.43], [8.016, 1.888, 11.4], [4.004, 1.936, 11.434], [4.005, 6.041, 11.56], [6.058, 10.368, 12.712], [1.952, 10.364, 12.718], [6.015, 1.558, 12.831], [1.99, 1.56, 12.828], [6.082, 6.092, 12.973], [1.926, 6.092, 12.97], [6.264, 3.77, 14.332], [1.755, 3.768, 14.329], [6.007, 8.418, 14.524], [1.992, 8.414, 14.529], [1.897, 11.948, 14.503], [6.105, 11.945, 14.504], [8.014, 10.325, 14.697], [4.007, 4.327, 15.262], [4.001, 8.931, 16.14], [4.0, 12.115, 16.127], [-0.005, 3.209, 16.269], [8.01, 8.605, 16.392], [8.013, 0.39, 16.378], [1.922, 10.452, 16.535], [6.078, 10.449, 16.538], [2.112, 4.398, 16.841], [5.899, 4.397, 16.839], [-0.011, 6.041, 16.674], [4.002, 2.545, 16.973], [4.006, 6.333, 16.845], [6.037, 8.713, 18.55], [6.027, 2.576, 18.716], [1.962, 8.718, 18.538], [1.971, 2.572, 18.709], [6.03, 6.091, 18.656], [6.003, 12.053, 18.492], [1.972, 6.092, 18.656], [1.993, 12.04, 18.508], [-0.016, 4.376, 18.657], [-0.018, 10.518, 18.344], [4.003, 4.418, 18.719], [4.004, 10.46, 18.259], [8.019, 6.269, 20.567], [8.022, 0.198, 20.564], [3.995, 6.274, 20.632], [3.992, 0.183, 20.448], [-0.009, 8.944, 20.489], [-0.013, 2.81, 20.619], [3.995, 8.95, 20.429], [3.997, 2.793, 20.645], [5.998, 4.449, 20.646], [6.016, 10.498, 20.538], [2.001, 4.44, 20.641], [1.984, 10.487, 20.551], [6.0, 8.645, 22.493], [6.004, 2.72, 22.719], [1.99, 8.631, 22.501], [1.991, 2.72, 22.729], [5.997, 5.978, 22.718], [5.998, 12.138, 22.5], [1.997, 5.964, 22.705], [1.993, 12.118, 22.532], [-0.019, 4.463, 22.514], [-0.027, 10.472, 22.561], [4.001, 4.459, 22.564], [4.007, 10.48, 22.502]]}}], "notes_on_the_results": {"notes": ["at electron barriers under 0.28 eV the Fermi level is inside r²SCAN's own conduction band, whose electrons may hold the barrier up", "at hole barriers under 0.02 eV the Fermi level is inside r²SCAN's own valence band, whose holes may hold the barrier up"]}, "run_times": ["structure search with the learned potential PET-MAD, 3 runs (130 to 194 atoms): 700 to 977 s each on 16 vCPUs (AMD EPYC).", "r²SCAN relaxation in our DFT code, 2 runs (130 to 166 atoms): 414 to 646 s each on 16 vCPUs (Intel Xeon).", "r²SCAN single point in our DFT code (130 atoms): 2,051 s on 16 vCPUs (AMD EPYC).", "r²SCAN single point in our DFT code, 2 runs (166 to 194 atoms): 178 to 404 s each on 60 vCPUs (AMD EPYC, Intel Xeon).", "r²SCAN relaxation in our DFT code (194 atoms): 224 s on 60 vCPUs (AMD EPYC)."]}